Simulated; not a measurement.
{"formula": "AgGe2BO6", "space_group": "C2/c", "property": "effective masses", "method": {"name": "r²SCAN without spin–orbit coupling or phonons, as the bare bands' conductivity masses, averaged over each edge's carriers at 300 K", "program": "The DFT code and BoltzTraP2 26.3.1", "known_error": "We have no test on bands as narrow as its holes', whose masses depend strongly on the functional, and whose real carriers often hop as small polarons, while in our tests the electrons' masses of 12 semiconductors were 8% off HSE06's."}, "notes": ["A carrier's mass is the harmonic mean over directions.", "The distance to the next band is the least at one k-point, among the states within 0.1 eV of the edge.", "Coordinates of k are in the reciprocal axes of the conventional cell.", "The remaining notes are on the crystal's structure and ground state.", "r²SCAN puts Cu's and Ag's filled d levels too high, so such a compound's gap is typically 0.8 to 1.5 eV too narrow, and can close."], "caution": "Some of these results are doubtful; see the notes after them.", "values": {"electron_mass_mₑ": 0.4, "electron_masses_by_direction_mₑ": {"at 13° from c": 0.34, "across that direction": 0.45}, "electron_density_of_states_mass_mₑ": 0.4, "effective_density_of_conduction_states_at_300_K_per_cm3": 6.3e+18, "conduction_bottom_at": "Γ", "distance_to_the_next_conduction_band_eV": 1.56, "hole_mass_mₑ": 17, "hole_masses_by_direction_mₑ": {"at 3° from c": 10, "along b": 17, "at 3° from the normal to the bc plane": 46}, "hole_density_of_states_mass_mₑ": 24, "effective_density_of_valence_states_at_300_K_per_cm3": 2.9e+21, "valence_top_at": "near k = (0.18, 0.38, 0.13)", "distance_to_the_next_valence_band_eV": 0.0}, "structure": {"cell": {"a": 10.079, "b": 10.261, "c": 5.72, "beta": 121.53}, "sites": [["Ag", "4e", 0, 0.1352, 0.25], ["Ge", "8f", 0.1961, 0.4148, 0.0694], ["B", "4e", 0, 0.8028, 0.25], ["O", "8f", 0.0916, 0.2707, 0.0045], ["O", "8f", 0.1039, 0.111, 0.7063], ["O", "8f", 0.1477, 0.4788, 0.7518]], "relaxed_in": "r²SCAN", "starting_structure": "a calculated one from the Alexandria database"}, "ground_state": {"method": "r²SCAN", "program": "dft", "energy_above_hull_meV_per_atom": 60, "magnetic_order": "none"}, "notes_on_the_results": {"notes": ["HSE06 puts the valence top at zone-boundary point k = (1, 0, −0.5), so the holes' masses may differ from these."]}, "run_times": {"this_property": ["r²SCAN single point with band energies, 6 runs (20 atoms, 36 k-points): from 9 s (bands at 51 k-points) to 26 s (bands at 305 k-points) on 16 vCPUs, summing to 94 s.", "r²SCAN single point with band energies (20 atoms, 36 k-points, bands at 1 k-point): 10 s on 4 vCPUs (AMD EPYC).", "BoltzTraP2, band interpolation and Boltzmann transport (20 atoms, 4 bands, 586 irreducible k-points): 30 s on 4 vCPUs (AMD EPYC).", "Together these used 28 vCPU-minutes."]}}